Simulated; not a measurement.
{"material": "In₀.₀₆₂₅Ga₀.₉₃₇₅As₀.₆₈₇₅Sb₀.₃₁₂₅/Hg₀.₅Zn₀.₅Se on InP(110)", "family": "junctions between semiconductors of different families", "design": {"substrate": "InP", "face": "110", "first": "In0.0625Ga0.9375As0.6875Sb0.3125", "second": "Hg0.5Zn0.5Se"}, "junction": "In₀.₀₆₂₅Ga₀.₉₃₇₅As₀.₆₈₇₅Sb₀.₃₁₂₅/Hg₀.₅Zn₀.₅Se on InP(110)", "substrate": "InP", "face": "110", "method": "VASP. Each layer is strained to the substrate's lattice and relaxed in r²SCAN+rVV10. Its band edges are HSE06's, plus the shift that spin–orbit coupling gives the valence edge in r²SCAN. A superlattice of the two, relaxed in r²SCAN, lines them up. An alloy's conduction edge is the centre of its lowest unfolded valley. Its valence edge comes from the centre of its cell's three top levels, split again by the standard three-band formula, with its parents' calculated splitting under this strain and the cell's own strength of spin–orbit coupling.", "check_against_measurements": {"summary": "Against 14 measured junctions between families, the barrier for holes missed by 0.38 eV on average and by up to 0.75. Ten have germanium or its tin alloy as one side, six of them from one laboratory, and all ten steps came out too large in size. Only two join a III–V to a II–VI, and both came out about 0.2 eV too small. The other two, with silicon and copper chloride, came out 0.6 eV too small, and silicon-rich layers were left out of these rules after that was seen. Ten were measured on (001), where the offset depends on the interface's make-up, and all were calculated on (110). Barriers for electrons missed by 0.34 on average, their changes were no better than predicting none, and the gaps weren't scored.", "properties": {"barrier for holes": {"bar": "missed, with values 0.38 eV off on average against a bar of 0.34, though its error in a change is 0.17 where predicting no change has 0.49", "least_change_taken_as_resolved": "0.65 eV"}}, "failed": {"barrier for electrons": "an error in a change of 0.34 eV, against a bar of 0.17 and 0.33 for predicting no change"}}, "limits": "The atoms are at rest and the interfaces abrupt. Each layer is taken as coherent and uniform, whether or not it could be grown so. This method's gaps are mostly too small, by up to about 0.3 eV in cubic III–V compounds, 0.5 in cubic II–VI ones and 0.9 in ZnO, so it can close a narrow gap that is really open. Real interfaces between families mix and dope each other, which is left out. Against the centre of the top levels in cells of 256 atoms, in r²SCAN without spin–orbit coupling, an alloy's valence edge was mostly within 0.04 eV, but up to 0.12 too low in alloys of very unlike anions, whose highest, partly localised level lay up to 0.18 above it. The small cell also mixes the valleys, so the conduction edge can lie 0.3 eV above the cell's lowest level, and is then uncertain by about 0.1.", "definition": "A barrier is the step in energy that a carrier meets in passing from the first layer into the second, as the mean of the superlattice's two interfaces. For electrons it is the second layer's conduction edge less the first's, and for holes the first layer's valence edge less the second's.", "barriers_eV": {"HSE06": {"electrons": -0.501, "holes": 0.772}, "HSE06 with spin–orbit coupling": {"electrons": -0.501, "holes": 0.793}}, "alignment_as_calculated": "of type II, with electrons in the second layer and holes in the first, whose edges lie 0.06 eV apart (within the method's error of touching), though its smaller barrier is near enough to zero for the method's error to change the type", "first_layer": {"material": "In0.0625Ga0.9375As0.6875Sb0.3125", "cell": "one special quasirandom structure of 32 atoms", "unstrained_a_by_Vegards_law_A": 5.821, "mean_strain_in_plane_percent": 1.1, "strain_along_growth_axis_percent": -0.5, "mean_tensile_stress_in_plane_GPa": 1.5, "mean_bond_lengths_A": {"Ga–As": 2.488, "Ga–Sb": 2.62, "In–As": 2.621, "In–Sb": 2.747}, "band_gap_eV": {"HSE06": 0.67, "HSE06 with spin–orbit coupling": 0.559}, "HSE06_valleys_above_conduction_edge_eV": {"Γ": [0.0], "L": [0.47, 0.47, 0.6, 0.59], "Δ": [0.99, 0.97, 0.98], "X": [1.1, 1.09, 1.01]}, "splitting_of_top_two_valence_bands_from_its_parents_under_this_strain_eV": 0.086, "small_cells_own_highest_level_above_the_valence_edge_eV": 0.051, "structure_before_relaxing": {"cell_A": [[8.323, 0.0, 0.0], [0.0, 11.77, 0.0], [0.0, 0.0, 8.178]], "symbols": ["In", "Sb", "Ga", "Sb", "Ga", "As", "Ga", "As", "Ga", "As", "Ga", "As", "Ga", "Sb", "Ga", "As", "Ga", "As", "Ga", "Sb", "Ga", "As", "Ga", "Sb", "Ga", "As", "Ga", "As", "Ga", "As", "Ga", "As"], "positions_A": [[0.0, 0.0, 1.022], [0.0, 1.471, 3.067], [2.081, 2.942, 3.067], [2.081, 4.414, 1.022], [0.0, 0.0, 5.111], [0.0, 1.471, 7.156], [2.081, 2.942, 7.156], [2.081, 4.414, 5.111], [0.0, 5.885, 1.022], [0.0, 7.356, 3.067], [2.081, 8.828, 3.067], [2.081, 10.299, 1.022], [0.0, 5.885, 5.111], [0.0, 7.356, 7.156], [2.081, 8.828, 7.156], [2.081, 10.299, 5.111], [4.161, 0.0, 1.022], [4.161, 1.471, 3.067], [6.242, 2.942, 3.067], [6.242, 4.414, 1.022], [4.161, 0.0, 5.111], [4.161, 1.471, 7.156], [6.242, 2.942, 7.156], [6.242, 4.414, 5.111], [4.161, 5.885, 1.022], [4.161, 7.356, 3.067], [6.242, 8.828, 3.067], [6.242, 10.299, 1.022], [4.161, 5.885, 5.111], [4.161, 7.356, 7.156], [6.242, 8.828, 7.156], [6.242, 10.299, 5.111]]}, "structure_after_relaxing": {"cell_A": [[8.323, 0.0, 0.0], [0.0, 11.77, 0.0], [0.0, 0.0, 8.191]], "symbols": ["In", "Sb", "Ga", "Sb", "Ga", "As", "Ga", "As", "Ga", "As", "Ga", "As", "Ga", "Sb", "Ga", "As", "Ga", "As", "Ga", "Sb", "Ga", "As", "Ga", "Sb", "Ga", "As", "Ga", "As", "Ga", "As", "Ga", "As"], "positions_A": [[0.012, -0.123, 0.93], [0.014, 1.493, 3.151], [2.207, 2.944, 3.17], [2.114, 4.434, 1.024], [0.001, -0.116, 5.185], [0.02, 1.473, 7.056], [2.098, 2.887, 7.068], [2.134, 4.441, 5.119], [-0.002, 5.964, 1.134], [0.018, 7.44, 3.103], [2.106, 8.845, 3.096], [2.205, 10.223, 1.03], [0.097, 5.878, 5.035], [0.011, 7.432, 7.159], [2.194, 8.896, 7.155], [2.109, 10.307, 5.126], [4.145, -0.024, 1.033], [4.133, 1.392, 3.087], [6.102, 2.847, 3.08], [6.207, 4.422, 1.018], [4.158, -0.03, 5.115], [4.147, 1.403, 7.154], [6.231, 2.797, 7.142], [6.207, 4.438, 5.113], [4.159, 6.067, 1.01], [4.147, 7.416, 3.104], [6.219, 8.828, 3.111], [6.118, 10.222, 1.027], [4.083, 5.973, 5.131], [4.143, 7.422, 7.132], [6.122, 8.878, 7.135], [6.211, 10.311, 5.124]]}}, "second_layer": {"material": "Hg0.5Zn0.5Se", "cell": "one special quasirandom structure of 32 atoms", "unstrained_a_by_Vegards_law_A": 5.905, "mean_strain_in_plane_percent": -0.34, "strain_along_growth_axis_percent": -0.04, "mean_tensile_stress_in_plane_GPa": -0.2, "mean_bond_lengths_A": {"Hg–Se": 2.655, "Zn–Se": 2.457}, "band_gap_eV": {"HSE06": 0.94, "HSE06 with spin–orbit coupling": 0.85}, "HSE06_valleys_above_conduction_edge_eV": {"Γ": [0.0], "L": [1.61, 1.61, 1.59, 1.59], "Δ": [2.71, 2.72, 2.58], "X": [2.65, 2.66, 2.6]}, "splitting_of_top_two_valence_bands_from_its_parents_under_this_strain_eV": 0.02, "small_cells_own_highest_level_above_the_valence_edge_eV": 0.032, "structure_before_relaxing": {"cell_A": [[8.323, 0.0, 0.0], [0.0, 11.77, 0.0], [0.0, 0.0, 8.368]], "symbols": ["Hg", "Se", "Hg", "Se", "Zn", "Se", "Hg", "Se", "Hg", "Se", "Hg", "Se", "Hg", "Se", "Zn", "Se", "Zn", "Se", "Hg", "Se", "Zn", "Se", "Zn", "Se", "Hg", "Se", "Zn", "Se", "Zn", "Se", "Zn", "Se"], "positions_A": [[0.0, 0.0, 1.046], [0.0, 1.471, 3.138], [2.081, 2.942, 3.138], [2.081, 4.414, 1.046], [0.0, 0.0, 5.23], [0.0, 1.471, 7.322], [2.081, 2.942, 7.322], [2.081, 4.414, 5.23], [0.0, 5.885, 1.046], [0.0, 7.356, 3.138], [2.081, 8.828, 3.138], [2.081, 10.299, 1.046], [0.0, 5.885, 5.23], [0.0, 7.356, 7.322], [2.081, 8.828, 7.322], [2.081, 10.299, 5.23], [4.161, 0.0, 1.046], [4.161, 1.471, 3.138], [6.242, 2.942, 3.138], [6.242, 4.414, 1.046], [4.161, 0.0, 5.23], [4.161, 1.471, 7.322], [6.242, 2.942, 7.322], [6.242, 4.414, 5.23], [4.161, 5.885, 1.046], [4.161, 7.356, 3.138], [6.242, 8.828, 3.138], [6.242, 10.299, 1.046], [4.161, 5.885, 5.23], [4.161, 7.356, 7.322], [6.242, 8.828, 7.322], [6.242, 10.299, 5.23]]}, "structure_after_relaxing": {"cell_A": [[8.323, 0.0, 0.0], [0.0, 11.77, 0.0], [0.0, 0.0, 8.348]], "symbols": ["Hg", "Se", "Hg", "Se", "Zn", "Se", "Hg", "Se", "Hg", "Se", "Hg", "Se", "Hg", "Se", "Zn", "Se", "Zn", "Se", "Hg", "Se", "Zn", "Se", "Zn", "Se", "Hg", "Se", "Zn", "Se", "Zn", "Se", "Zn", "Se"], "positions_A": [[-0.063, -0.074, 0.988], [0.002, 1.319, 3.249], [2.147, 2.873, 3.188], [2.08, 4.415, 1.045], [-0.042, -0.064, 5.245], [-0.119, 1.457, 7.159], [2.153, 2.834, 7.271], [2.199, 4.558, 5.233], [-0.063, 5.96, 0.976], [-0.12, 7.505, 3.128], [2.142, 8.894, 3.194], [2.201, 10.294, 0.925], [-0.068, 5.929, 5.264], [0.001, 7.657, 7.292], [2.12, 8.912, 7.268], [2.079, 10.44, 5.359], [4.195, -0.076, 1.007], [4.174, 1.17, 3.129], [6.196, 2.908, 3.193], [6.224, 4.264, 0.919], [4.201, -0.073, 5.248], [4.311, 1.301, 7.303], [6.207, 2.858, 7.278], [6.088, 4.407, 5.375], [4.198, 6.005, 0.97], [4.314, 7.361, 3.254], [6.215, 8.903, 3.177], [6.096, 10.153, 1.045], [4.189, 5.958, 5.254], [4.164, 7.522, 7.149], [6.21, 8.91, 7.262], [6.242, 10.301, 5.218]]}}, "superlattice_before_relaxing": {"cell_A": [[8.323, 0.0, 0.0], [0.0, 11.77, 0.0], [0.0, 0.0, 33.077]], "symbols": ["In", "Sb", "Ga", "Sb", "Ga", "As", "Ga", "As", "Ga", "As", "Ga", "As", "Ga", "Sb", "Ga", "As", "Ga", "As", "Ga", "Sb", "Ga", "As", "Ga", "Sb", "Ga", "As", "Ga", "As", "Ga", "As", "Ga", "As", "In", "Sb", "Ga", "Sb", "Ga", "As", "Ga", "As", "Ga", "As", "Ga", "As", "Ga", "Sb", "Ga", "As", "Ga", "As", "Ga", "Sb", "Ga", "As", "Ga", "Sb", "Ga", "As", "Ga", "As", "Ga", "As", "Ga", "As", "Hg", "Se", "Hg", "Se", "Zn", "Se", "Hg", "Se", "Hg", "Se", "Hg", "Se", "Hg", "Se", "Zn", "Se", "Zn", "Se", "Hg", "Se", "Zn", "Se", "Zn", "Se", "Hg", "Se", "Zn", "Se", "Zn", "Se", "Zn", "Se", "Hg", "Se", "Hg", "Se", "Zn", "Se", "Hg", "Se", "Hg", "Se", "Hg", "Se", "Hg", "Se", "Zn", "Se", "Zn", "Se", "Hg", "Se", "Zn", "Se", "Zn", "Se", "Hg", "Se", "Zn", "Se", "Zn", "Se", "Zn", "Se"], "positions_A": [[0.012, 11.647, 0.93], [0.014, 1.493, 3.151], [2.207, 2.944, 3.17], [2.114, 4.434, 1.024], [0.001, 11.654, 5.185], [0.02, 1.473, 7.056], [2.098, 2.887, 7.068], [2.134, 4.441, 5.119], [8.321, 5.964, 1.134], [0.018, 7.44, 3.103], [2.106, 8.845, 3.096], [2.205, 10.223, 1.03], [0.097, 5.878, 5.035], [0.011, 7.432, 7.159], [2.194, 8.896, 7.155], [2.109, 10.307, 5.126], [4.145, 11.746, 1.033], [4.133, 1.392, 3.087], [6.102, 2.847, 3.08], [6.207, 4.422, 1.018], [4.158, 11.74, 5.115], [4.147, 1.403, 7.154], [6.231, 2.797, 7.142], [6.207, 4.438, 5.113], [4.159, 6.067, 1.01], [4.147, 7.416, 3.104], [6.219, 8.828, 3.111], [6.118, 10.222, 1.027], [4.083, 5.973, 5.131], [4.143, 7.422, 7.132], [6.122, 8.878, 7.135], [6.211, 10.311, 5.124], [0.012, 11.647, 9.121], [0.014, 1.493, 11.342], [2.207, 2.944, 11.361], [2.114, 4.434, 9.215], [0.001, 11.654, 13.376], [0.02, 1.473, 15.247], [2.098, 2.887, 15.259], [2.134, 4.441, 13.31], [8.321, 5.964, 9.325], [0.018, 7.44, 11.294], [2.106, 8.845, 11.287], [2.205, 10.223, 9.221], [0.097, 5.878, 13.226], [0.011, 7.432, 15.35], [2.194, 8.896, 15.346], [2.109, 10.307, 13.317], [4.145, 11.746, 9.224], [4.133, 1.392, 11.278], [6.102, 2.847, 11.271], [6.207, 4.422, 9.209], [4.158, 11.74, 13.306], [4.147, 1.403, 15.345], [6.231, 2.797, 15.333], [6.207, 4.438, 13.304], [4.159, 6.067, 9.201], [4.147, 7.416, 11.295], [6.219, 8.828, 11.302], [6.118, 10.222, 9.218], [4.083, 5.973, 13.322], [4.143, 7.422, 15.323], [6.122, 8.878, 15.326], [6.211, 10.311, 13.315], [8.26, 11.696, 17.37], [0.002, 1.319, 19.631], [2.147, 2.873, 19.57], [2.08, 4.415, 17.427], [8.28, 11.706, 21.627], [8.203, 1.457, 23.541], [2.153, 2.834, 23.653], [2.199, 4.558, 21.615], [8.259, 5.96, 17.358], [8.203, 7.505, 19.51], [2.142, 8.894, 19.576], [2.201, 10.294, 17.307], [8.254, 5.929, 21.646], [0.001, 7.657, 23.674], [2.12, 8.912, 23.65], [2.079, 10.44, 21.74], [4.195, 11.694, 17.389], [4.174, 1.17, 19.511], [6.196, 2.908, 19.575], [6.224, 4.264, 17.301], [4.201, 11.697, 21.63], [4.311, 1.301, 23.685], [6.207, 2.858, 23.66], [6.088, 4.407, 21.757], [4.198, 6.005, 17.352], [4.314, 7.361, 19.636], [6.215, 8.903, 19.559], [6.096, 10.153, 17.427], [4.189, 5.958, 21.636], [4.164, 7.522, 23.531], [6.21, 8.91, 23.644], [6.242, 10.301, 21.6], [8.26, 11.696, 25.718], [0.002, 1.319, 27.978], [2.147, 2.873, 27.918], [2.08, 4.415, 25.775], [8.28, 11.706, 29.975], [8.203, 1.457, 31.889], [2.153, 2.834, 32.001], [2.199, 4.558, 29.962], [8.259, 5.96, 25.705], [8.203, 7.505, 27.857], [2.142, 8.894, 27.924], [2.201, 10.294, 25.655], [8.254, 5.929, 29.994], [0.001, 7.657, 32.022], [2.12, 8.912, 31.998], [2.079, 10.44, 30.088], [4.195, 11.694, 25.736], [4.174, 1.17, 27.858], [6.196, 2.908, 27.922], [6.224, 4.264, 25.649], [4.201, 11.697, 29.977], [4.311, 1.301, 32.032], [6.207, 2.858, 32.007], [6.088, 4.407, 30.104], [4.198, 6.005, 25.7], [4.314, 7.361, 27.984], [6.215, 8.903, 27.906], [6.096, 10.153, 25.775], [4.189, 5.958, 29.983], [4.164, 7.522, 31.879], [6.21, 8.91, 31.992], [6.242, 10.301, 29.948]]}, "superlattice_after_relaxing": {"cell_A": [[8.323, 0.0, 0.0], [0.0, 11.77, 0.0], [0.0, 0.0, 33.077]], "symbols": ["In", "Sb", "Ga", "Sb", "Ga", "As", "Ga", "As", "Ga", "As", "Ga", "As", "Ga", "Sb", "Ga", "As", "Ga", "As", "Ga", "Sb", "Ga", "As", "Ga", "Sb", "Ga", "As", "Ga", "As", "Ga", "As", "Ga", "As", "In", "Sb", "Ga", "Sb", "Ga", "As", "Ga", "As", "Ga", "As", "Ga", "As", "Ga", "Sb", "Ga", "As", "Ga", "As", "Ga", "Sb", "Ga", "As", "Ga", "Sb", "Ga", "As", "Ga", "As", "Ga", "As", "Ga", "As", "Hg", "Se", "Hg", "Se", "Zn", "Se", "Hg", "Se", "Hg", "Se", "Hg", "Se", "Hg", "Se", "Zn", "Se", "Zn", "Se", "Hg", "Se", "Zn", "Se", "Zn", "Se", "Hg", "Se", "Zn", "Se", "Zn", "Se", "Zn", "Se", "Hg", "Se", "Hg", "Se", "Zn", "Se", "Hg", "Se", "Hg", "Se", "Hg", "Se", "Hg", "Se", "Zn", "Se", "Zn", "Se", "Hg", "Se", "Zn", "Se", "Zn", "Se", "Hg", "Se", "Zn", "Se", "Zn", "Se", "Zn", "Se"], "positions_A": [[-0.007, 11.669, 0.933], [0.015, 1.621, 3.087], [2.205, 3.071, 3.193], [2.093, 4.662, 1.135], [0.003, 11.802, 5.154], [0.022, 1.608, 7.037], [2.103, 3.01, 7.093], [2.141, 4.554, 5.149], [8.266, 6.136, 1.13], [0.013, 7.582, 3.109], [2.102, 8.99, 3.102], [2.197, 10.269, 1.011], [0.103, 5.983, 5.007], [0.016, 7.56, 7.114], [2.196, 9.036, 7.131], [2.114, 10.456, 5.118], [4.17, 11.724, 1.093], [4.148, 1.531, 3.037], [6.118, 3.005, 3.004], [6.23, 4.511, 0.88], [4.163, 11.893, 5.089], [4.153, 1.537, 7.139], [6.234, 2.931, 7.133], [6.209, 4.55, 5.084], [4.215, 6.145, 1.085], [4.157, 7.562, 3.119], [6.228, 8.962, 3.153], [6.128, 10.238, 1.043], [4.089, 6.091, 5.115], [4.145, 7.555, 7.103], [6.127, 9.009, 7.128], [6.213, 10.461, 5.137], [0.01, 11.786, 9.107], [0.01, 1.632, 11.335], [2.211, 3.068, 11.381], [2.116, 4.56, 9.23], [-0.001, 11.794, 13.373], [0.016, 1.601, 15.249], [2.134, 2.945, 15.276], [2.141, 4.556, 13.341], [8.323, 6.089, 9.271], [0.02, 7.561, 11.232], [2.104, 8.975, 11.251], [2.205, 10.361, 9.198], [0.108, 5.99, 13.147], [0.029, 7.561, 15.221], [2.184, 9.025, 15.25], [2.111, 10.463, 13.263], [4.152, 11.875, 9.202], [4.141, 1.529, 11.253], [6.1, 2.996, 11.31], [6.208, 4.549, 9.215], [4.162, 11.896, 13.283], [4.154, 1.465, 15.359], [6.202, 2.86, 15.368], [6.207, 4.575, 13.371], [4.161, 6.192, 9.154], [4.147, 7.545, 11.233], [6.222, 8.953, 11.285], [6.123, 10.351, 9.21], [4.078, 6.101, 13.238], [4.136, 7.577, 15.187], [6.144, 8.962, 15.251], [6.212, 10.456, 13.294], [8.273, 11.852, 17.28], [0.01, 1.164, 19.708], [2.163, 2.693, 19.56], [2.116, 4.212, 17.362], [8.283, 11.532, 21.681], [8.203, 1.32, 23.564], [2.15, 2.723, 23.616], [2.197, 4.429, 21.566], [8.273, 5.826, 17.254], [8.194, 7.341, 19.493], [2.132, 8.712, 19.561], [2.193, 10.271, 17.34], [8.257, 5.819, 21.659], [-0.001, 7.503, 23.719], [2.117, 8.754, 23.665], [2.079, 10.264, 21.745], [4.183, 11.714, 17.309], [4.179, 1.0, 19.552], [6.196, 2.716, 19.68], [6.184, 4.155, 17.438], [4.196, 11.53, 21.675], [4.301, 1.165, 23.707], [6.203, 2.722, 23.678], [6.089, 4.291, 21.794], [4.173, 5.992, 17.18], [4.313, 7.203, 19.604], [6.209, 8.753, 19.537], [6.122, 10.157, 17.426], [4.189, 5.836, 21.631], [4.158, 7.364, 23.557], [6.205, 8.748, 23.648], [6.24, 10.137, 21.604], [8.254, 11.546, 25.723], [0.005, 1.169, 27.978], [2.155, 2.722, 27.902], [2.068, 4.273, 25.767], [8.284, 11.548, 29.961], [8.221, 1.381, 31.822], [2.124, 2.925, 32.17], [2.203, 4.428, 29.927], [8.255, 5.832, 25.777], [8.199, 7.374, 27.932], [2.134, 8.769, 27.941], [2.198, 10.146, 25.667], [8.273, 5.802, 30.082], [-0.007, 7.524, 32.166], [2.132, 8.839, 32.135], [2.074, 10.275, 30.142], [4.194, 11.54, 25.753], [4.17, 1.009, 27.885], [6.194, 2.745, 27.873], [6.213, 4.147, 25.65], [4.192, 11.542, 30.012], [4.265, 1.244, 32.026], [6.205, 2.806, 31.971], [6.091, 4.287, 30.027], [4.173, 5.876, 25.757], [4.304, 7.239, 28.045], [6.208, 8.763, 27.932], [6.094, 9.999, 25.786], [4.185, 5.828, 30.049], [4.162, 7.388, 32.003], [6.183, 8.862, 32.107], [6.239, 10.149, 29.985]]}, "run_times": ["r²SCAN+rVV10 relaxation of a strained layer in VASP, 2 runs (32 atoms): 2,193 to 2,334 s each on 16 vCPUs (AMD EPYC).", "r²SCAN and HSE06 levels of a strained layer in VASP, 2 runs (32 atoms): 1,746 to 2,263 s each on 16 vCPUs (AMD EPYC, Intel Xeon).", "r²SCAN levels of a strained layer, without and with spin–orbit coupling, in VASP, 2 runs (32 atoms): 632 to 871 s each on 16 vCPUs (AMD EPYC).", "r²SCAN relaxation of the superlattice in VASP, 2 runs (128 atoms): 1,844 to 4,334 s each on 60 vCPUs (AMD EPYC)."]}